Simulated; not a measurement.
{"formula": "PrV2Al20", "space_group": "Fd-3m", "property": "orbital make-up of the electronic states", "method": {"name": "r²SCAN, with Löwdin's projections of the states", "program": "our DFT code", "known_error": "In our tests on 61 crystals, our DFT code and VASP agreed within 0.05 eV on a centre and 1 point on a share nine times in ten, but another choice of orbitals often changes a share by 10 to 60% of itself, and typically moves a centre by 0.1 eV, or by 0.3 for an early metal's d and 0.7 for a metal's p."}, "notes": ["Our DFT code projects the states on free atoms' orbitals, made orthogonal by Löwdin's method, and our own script averages over energy, so counts and shares are approximate.", "A shell's centre is the mean energy of the middle 80% of its filled states, over all its element's atoms, and its marks are the means around their 10% and 90% points. Its count includes its share of the bonds, so a formally empty shell has one too.", "Energies are from the Fermi level, and states are counted down to −17 eV. A shell may have gaps between its marks, so its centre is a mean and needn't be a level. Weight in a distant band can pull a mark far out, and the centre too.", "Densities of states are of both spins, and are converged to about 5%, except beside narrow peaks and in dips. Those at the Fermi level are averaged over about 0.1 eV, so beside a steep edge they take in its tail.", "The rest of the states lies in shells that aren't named, such as most elements' outer s, or in no orbital, as between the atoms. Most metals' empty p shells aren't projected on, so their neighbours' counts and shares take in part of that weight.", "The d shell of Pr is wide enough to take in part of the neighbours' states, so its weight in the filled states and at the Fermi level can be too high.", "The remaining notes are on the crystal's structure and ground state.", "Pr is calculated as trivalent, with its 4f electrons held in the core, so their moment and levels are left out. Its PAW file is pslibrary's, regenerated with an added f projector that was set by agreement with VASP."], "values": {"filled_shells": {"Pr 5d": {"electrons_per_atom": 2.8, "centre_eV": -3.16, "lower_mark_eV": -6.2, "upper_mark_eV": -0.8}, "V 3d": {"electrons_per_atom": 4.3, "centre_eV": -2.14, "lower_mark_eV": -4.5, "upper_mark_eV": -0.5}, "Al 3p": {"electrons_per_atom": 2.1, "centre_eV": -4.3, "lower_mark_eV": -8.7, "upper_mark_eV": -1.1}}, "states_at_the_fermi_level_per_eV_per_atom": 0.36, "mean_states_per_eV_per_atom_in_ranges_from_the_fermi_level": {"−1.5 to 0 eV": 0.32, "−0.3 to 0 eV": 0.33, "0 to 0.3 eV": 0.42, "0 to 1.5 eV": 0.5}, "shares_at_the_fermi_level_percent": {"Al 3p": 46, "V 3d": 18, "Pr 5d": 6, "the rest": 29}, "states_at_the_fermi_level_per_eV_per_atom_of_its_element": {"Pr 5d": 0.5, "V 3d": 0.75, "Al 3p": 0.19}}, "structure": {"origin_choice": 2, "cell": {"a": 14.465}, "sites": [["Pr", "8a", 0.125, 0.125, 0.125], ["V", "16d", 0.5, 0.5, 0.5], ["Al", "16c", 0, 0, 0], ["Al", "48f", 0.4872, 0.125, 0.125], ["Al", "96g", 0.0584, 0.0584, 0.3269]], "relaxed_in": "r²SCAN", "starting_structure": "a calculated one from the Materials Project"}, "ground_state": {"method": "r²SCAN", "program": "our DFT code", "energy_above_hull_meV_per_atom": 0, "magnetic_order_without_4f_moments": "none"}, "notes_on_the_results": {"notes": ["Within 1.5 eV of the Fermi level the density of states, per eV and atom and averaged over about 0.1 eV, is highest (0.61) at +1.30 eV. Within 1.5 eV of the Fermi level it is lowest (0.23) at −0.65 eV."]}, "run_times": {"this_property": ["Our DFT code, r²SCAN single point with density of states (46 atoms, 5×5×5 k-mesh, 8×8×8 k-mesh for the density of states): 49 s on 16 vCPUs (AMD EPYC)."]}}